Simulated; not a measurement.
{"formula": "Ba4YSn3O12", "space_group": "Im-3m", "property": "band gap", "method": {"name": "HSE06, without phonons or spin–orbit coupling", "program": "dft", "known_error": "In our tests HSE06 and r²SCAN disagreed on which magnets are half-metals, as on Co₂MnSi and Co₂FeSi, and we have no test of one spin's gap against measurement."}, "notes": ["HSE06 exaggerates a metal's splitting of the spins, and can make a half-metal of one that really has no such gap, or no moments.", "The calculation keeps the crystal's symmetry, so it could miss a gap that needs orbitals or charges to order, or atoms to pair.", "The remaining notes are on the crystal's structure and ground state.", "Without a U, r²SCAN can turn an insulating oxide or halide with moments into a metal.", "r²SCAN can give a metal moments that are too large, or that the real one lacks, and can choose the wrong order."], "caution": "The crystal's structure or ground state is in some doubt; see the notes after the results.", "values": {"band_gap_eV": 0.0, "gap_of_one_spin_eV": 4.73, "sizes_of_the_largest_moments_within_atomic_spheres_μB": {"O": 0.1}}, "structure": {"cell": {"a": 8.41}, "sites": [["Ba", "8c", 0.25, 0.25, 0.25], ["Y", "2a", 0, 0, 0], ["Sn", "6b", 0, 0.5, 0.5], ["O", "12d", 0.25, 0, 0.5], ["O", "12e", 0.262, 0, 0]], "relaxed_in": "r²SCAN", "starting_structure": "a calculated one from the Alexandria database"}, "ground_state": {"method": "r²SCAN", "program": "dft", "energy_above_hull_meV_per_atom": 22, "band_gap_eV": 0.0, "band_gap_with_spin_orbit_eV": 0.0, "magnetic_order": "ferromagnetic", "kind_of_order_is_decided_in_this_method": false}, "notes_on_the_results": {"notes": ["It is a half-metal in HSE06: the majority spin has a gap of 4.73 eV, with the Fermi level about 0.3 eV above the gap's lower edge.", "In r²SCAN it is a half-metal too.", "The remaining notes are on the crystal's structure and ground state.", "The magnetic order is undecided, since the lowest states are too close to rank with confidence.", "The ground state's Fermi level lies about 0.2 eV below a gap of about 3.5 eV, with 1 hole between them for every 20 atoms. A functional without exact exchange, or a high symmetry, can spread out a carrier that the real crystal traps."]}, "run_times": {"this_property": ["HSE06 single point with band energies (20 atoms, 4×4×4 k-mesh, bands at 1 k-point, spin-polarised): 50 s on 16 vCPUs (AMD EPYC)."]}}